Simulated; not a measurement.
{"what": "The least recoil energy that knocks O off a surface, as in sputtering and in the ion step of plasma atomic layer etching", "surface": "α-cristobalite SiO₂(101) with 4.9 F per nm²", "kick": "It's given to the O atom, 25° from the outward normal, towards one azimuth that was drawn at random from those with no atom straight ahead.", "series": "Other records change the material, its ending, the modifier, its coverage, the kicked atoms or the angle.", "method": "Born–Oppenheimer molecular dynamics in plane-wave PAW DFT, with r²SCAN in VASP, a cutoff of 400 eV and no dipole correction. It has Γ alone, Gaussian smearing of 0.08 eV, whose free energy it follows, and the PAW files F, H, O and Si.", "search": "The kicked atoms are given one common velocity, and the rest start still, at 0 K. Velocity Verlet moves them on VASP's forces, with no thermostat and a time step that keeps each move under about 0.1 Å. As bonds stretch, the electrons are solved again from spin-polarised starts, and a lower state is taken. A trial near the threshold then goes back to about where that state became the lower. The energy that it still gains is added to the outward motion of the kicked atoms and their ligands. A trial ends once the leading atom has turned back, or has come clear, with whatever it carries, by 2.5 Å more than the covalent radii's sum and at least 4 Å, or by 0.8 Å less once it's over the whole slab and pulled by under 0.2 eV/Å. One that does neither in 1.6 ps or 700 steps, or that nears the slab's next image, counts as not leaving. One that is clear counts as leaving if it has energy to spare. That is its kinetic energy along the normal, less the binding that remains and the numerical drift of the total energy, of which a hot molecule, or one with atoms that weren't kicked, is charged only its rise's share. The binding comes from the slab and the fragment calculated apart, each neutral and as it stands. Kicks are tried until one that takes it off and one that doesn't lie within 6%. That assumes that a stronger kick never does less, which can fail where the atom runs into others or can take them with it. Where that seemed likely, a weaker kick was tried too.", "limits": "This is one site and one direction, and counts only the first flight. What leaves is taken to be neutral, and the electrons stay in their lowest state that was found. Their total spin is free to change, which a real flight may be too quick for, and would then cost more. There are no vibrations, which would spread the threshold, and no spin–orbit coupling, which would lower it for a heavy open-shell atom. It isn't the ion energy at which sputtering begins, since an ion passes on only part of its energy, and that has to be turned outwards.", "check_against_measurements": "Three thresholds in r²SCAN were checked against electron-beam damage. A threshold's largest part is the energy to free an atom, which was checked by 24 elements' cohesive energies, without zero-point or spin–orbit terms. In r²SCAN those are a mean of 0.36 eV (6%) off, and the differences between elements 0.51 eV (25%), of which 94% have the right sign. The three thresholds meet the marks that were set beforehand, and those differences miss theirs, of 20%. Neither check has a surface of this sort, so it's unchecked.", "slab": "F₈H₈O₅₆Si₃₂, over 163 Å². The slab was cut from the bulk crystal, with two sheets of tetrahedra. Its lowest layers are held at the bulk's places, and their cut bonds are capped with H. Its top was annealed with the learned potential PET-MAD-S 1.6, and r²SCAN+rVV10 then chose among several forms. Its lattice is r²SCAN+rVV10's, from our DFT code. Its free atoms were relaxed in r²SCAN in VASP, to a largest force of 0.04 eV/Å.", "threshold_in_r²SCAN": {"eV": 13.5, "between_eV": [13.51, 14.03], "found": "where the spare energy vanishes, by interpolation", "the_O_leaves_just_above_it_as": "O", "ratio_to_the_frozen_removal_energy": 1.42}, "the_kicked_atoms": {"about": "In r²SCAN, before the kick. Bonds are judged by distance, up to 1.25 times the covalent radii's sum, but none is counted between a compound's cations, and only one for an H on a non-metal. Bader's charges scatter by about 0.1 e between like atoms.", "kicked_mass_Da": 16.0, "depth_of_the_O_under_the_highest_atom_Å": 1.42, "bonds_to_the_rest_Å": {"O–Si": [1.61, 1.61]}, "Bader_charges_e": {"the_kicked_O": -1.61, "mean_of_the_atoms_that_hold_it": {"Si": 3.24}}, "the_slab's_gap_on_these_k_points_eV": 7.09}, "frozen_removal_energy": {"about": "The energy to take the kicked atoms far away with every atom frozen, theirs and the slab's, as single points on the r²SCAN structure. The slab and the free atoms are each neutral, and each the lowest that a few starting spins led to. The other methods start from r²SCAN's electronic states, and only rVV10 has long-range dispersion. Nothing relaxes, so it's more than a desorption energy.", "eV": {"r²SCAN": 9.5, "r²SCAN+rVV10": 9.56, "PBEsol": 9.66, "RPBE": 8.74, "HSE06": 9.27}, "the_methods": "agree that it costs energy", "spread_eV": 0.92, "spread_%_of_r²SCAN's": 9.7, "moments_in_r²SCAN_μB": {"free O": 2, "the slab that is left": 0.0}}, "trials_in_r²SCAN": [{"kick_eV": 13.12, "outcome": "the O turned back", "after_fs": 79, "steps_calculated": 45, "highest_rise_Å": 2.86, "gained_by_changes_of_spin_state_eV": 0.07, "drift_of_the_total_energy_%_of_the_kick": 0.8}, {"kick_eV": 13.51, "outcome": "O comes clear, but would fall back", "after_fs": 91, "steps_calculated": 51, "highest_rise_Å": 3.77, "kinetic_energy_along_the_normal_eV": 0.21, "binding_that_remains_eV": 0.1, "spare_eV": -0.01, "gained_by_changes_of_spin_state_eV": 0.1, "drift_of_the_total_energy_%_of_the_kick": 0.9}, {"kick_eV": 14.03, "outcome": "O leaves", "after_fs": 59, "steps_calculated": 45, "highest_rise_Å": 3.6, "kinetic_energy_along_the_normal_eV": 1.31, "binding_that_remains_eV": 0.08, "spare_eV": 1.13, "gained_by_changes_of_spin_state_eV": 0.05, "drift_of_the_total_energy_%_of_the_kick": 0.7}, {"kick_eV": 15.01, "outcome": "O leaves", "after_fs": 47, "steps_calculated": 42, "highest_rise_Å": 3.47, "kinetic_energy_along_the_normal_eV": 2.59, "binding_that_remains_eV": 0.07, "spare_eV": 2.45, "gained_by_changes_of_spin_state_eV": 0.18, "drift_of_the_total_energy_%_of_the_kick": 0.5}], "the_slowest_flight_that_left": {"about": "In r²SCAN, after the kick of 14.03 eV. The rise, the kinetic energy and the pull are along the normal, for the centre of mass of the kicked atoms with any ligands that hung on them, less any that have broken away. Their moment is that within the PAW spheres, which hold only part of it.", "columns": ["fs", "rise_Å", "kinetic_energy_eV", "the_cell's_potential_energy_eV", "pull_back_eV_per_Å", "moment_μB"], "rows": [[5.02, 0.57, 9.58, 2.85, 5.29, 0.0], [10.07, 1.07, 6.28, 6.49, 7.65, 0.0], [16.63, 1.56, 3.55, 8.65, 3.96, 0.51], [24.85, 2.05, 2.54, 9.47, 1.74, 1.25], [34.47, 2.54, 1.87, 10.47, 1.02, 1.4], [45.4, 3.03, 1.5, 11.03, 0.5, 1.48], [57.24, 3.52, 1.33, 11.52, 0.21, 1.53]], "hardest_pull_eV_per_Å": 7.65, "at_a_rise_of_Å": 1.07, "as_O_comes_clear": {"angle_from_the_normal_deg": 25, "kinetic_energy_of_its_sideways_motion_eV": 0.29, "kinetic_energy_of_the_slab_eV": 0.96, "largest_move_of_an_atom_of_the_slab_Å": 1.06}}, "least_energy_of_a_particle_that_could_give_the_kick": {"about": "By the kinematics of one elastic head-on collision, from the r²SCAN threshold. They hold only for one direct hit from behind the atom, as by an electron that has crossed a thin foil, and aren't thresholds for a plasma's ions.", "an_ion_eV": {"He": 21.1, "Ne": 13.7, "Ar": 16.5, "Kr": 25.1, "Xe": 34.9}, "an_electron_keV": 90.5}, "tests_of_the_method": {"The frozen removal energy in r²SCAN on a shifted 2×2 mesh": {"eV": 9.51, "difference_eV": 0.0, "difference_%": 0.0}}, "structure": {"about": "In Å, with atoms counted from 0.", "cell": [[12.857, 0.0, 0.0], [-2.052, 12.692, 0.0], [0.0, 0.0, 22.2]], "symbols": ["O", "O", "O", "O", "Si", "Si", "Si", "Si", "O", "O", "O", "O", "Si", "Si", "Si", "Si", "O", "O", "O", "O", "O", "O", "O", "O", "Si", "Si", "Si", "Si", "O", "O", "O", "O", "Si", "Si", "Si", "Si", "O", "O", "O", "O", "O", "O", "O", "O", "O", "O", "O", "O", "O", "O", "O", "O", "Si", "Si", "Si", "Si", "O", "O", "O", "O", "Si", "Si", "Si", "Si", "O", "O", "O", "O", "O", "O", "O", "O", "Si", "Si", "Si", "Si", "O", "O", "O", "O", "Si", "Si", "Si", "Si", "O", "O", "O", "O", "H", "H", "H", "H", "H", "H", "H", "H", "F", "F", "F", "F", "F", "F", "F", "F"], "positions": [[7.535, 10.621, 3.332], [5.86, 1.102, 3.332], [11.262, 7.448, 3.332], [2.133, 4.275, 3.332], [8.264, 12.061, 3.355], [6.589, 2.542, 3.355], [-0.866, 8.888, 3.355], [2.862, 5.715, 3.355], [9.266, 0.518, 3.774], [5.539, 3.691, 3.774], [10.942, 10.037, 3.774], [1.812, 6.864, 3.774], [3.929, 9.813, 3.843], [2.254, 0.294, 3.843], [7.656, 6.64, 3.843], [11.383, 3.467, 3.843], [5.402, 9.162, 3.898], [1.675, 12.335, 3.898], [9.129, 5.989, 3.898], [0.0, 2.816, 3.898], [4.058, 11.358, 4.29], [2.383, 1.84, 4.29], [7.785, 8.186, 4.29], [11.512, 5.013, 4.29], [6.907, 9.536, 4.345], [5.232, 0.017, 4.345], [10.634, 6.363, 4.345], [1.505, 3.19, 4.345], [9.48, 12.096, 4.414], [7.806, 2.577, 4.414], [0.351, 8.923, 4.414], [4.078, 5.75, 4.414], [9.104, 1.719, 4.848], [5.376, 4.892, 4.848], [10.778, 11.238, 4.848], [1.649, 8.065, 4.848], [2.952, 9.021, 4.866], [-0.775, 12.194, 4.866], [6.68, 5.848, 4.866], [10.407, 2.675, 4.866], [6.927, 10.151, 5.842], [5.252, 0.632, 5.842], [10.654, 6.978, 5.842], [1.525, 3.805, 5.842], [8.911, 1.137, 6.343], [5.183, 4.31, 6.343], [10.585, 10.656, 6.343], [1.456, 7.483, 6.343], [5.642, 8.456, 7.355], [1.915, 11.628, 7.355], [9.368, 5.283, 7.354], [0.239, 2.109, 7.354], [6.388, 9.889, 7.339], [4.713, 0.369, 7.339], [10.115, 6.715, 7.339], [0.985, 3.542, 7.339], [5.351, 11.046, 7.769], [3.676, 1.527, 7.768], [9.078, 7.873, 7.769], [-0.052, 4.7, 7.768], [9.51, 1.283, 7.84], [5.782, 4.456, 7.84], [-1.671, 10.801, 7.839], [2.055, 7.628, 7.839], [10.981, 0.626, 7.92], [7.252, 3.798, 7.92], [-0.201, 10.144, 7.919], [3.526, 6.971, 7.919], [2.195, 9.178, 8.269], [-1.532, 12.352, 8.267], [5.922, 6.006, 8.268], [9.649, 2.833, 8.267], [5.033, 7.341, 8.342], [1.306, 10.514, 8.342], [8.76, 4.168, 8.341], [12.488, 0.995, 8.341], [7.604, 9.926, 8.399], [5.929, 0.407, 8.399], [11.33, 6.752, 8.399], [2.201, 3.579, 8.399], [5.178, 12.255, 8.824], [3.503, 2.736, 8.824], [8.905, 9.082, 8.824], [-0.224, 5.908, 8.823], [8.53, 0.507, 8.854], [4.802, 3.68, 8.854], [10.206, 10.026, 8.853], [1.076, 6.852, 8.853], [8.755, 12.333, 2.0], [7.08, 2.814, 2.0], [-0.375, 9.16, 2.0], [3.353, 5.987, 2.0], [3.405, 9.703, 2.474], [1.73, 0.184, 2.474], [7.132, 6.53, 2.474], [10.859, 3.357, 2.474], [5.067, 7.907, 9.816], [1.34, 11.08, 9.816], [8.796, 4.734, 9.816], [12.526, 1.561, 9.815], [4.957, 11.688, 10.276], [3.282, 2.167, 10.275], [8.684, 8.515, 10.275], [-0.445, 5.34, 10.275]], "held_atoms": [0, 1, 2, 3, 4, 5, 6, 7, 8, 9, 10, 11, 12, 13, 14, 15, 16, 17, 18, 19, 20, 21, 22, 23, 24, 25, 26, 27, 28, 29, 30, 31, 88, 89, 90, 91, 92, 93, 94, 95], "kicked_atoms": [84], "direction_of_the_kick": [-0.078, -0.415, 0.906], "moves_of_over_0.2_Å_by_the_end_of_the_trial_at_14.03_eV": {"Si 53": [0.24, -0.02, 0.13], "O 56": [0.32, 0.12, 0.35], "O 57": [0.18, -0.05, 0.08], "Si 60": [-0.14, -0.13, 0.12], "O 64": [-0.1, -0.07, 0.21], "O 71": [-0.22, -0.15, 0.24], "O 77": [0.23, 0.0, 0.12], "Si 80": [-0.1, -0.18, 0.46], "O 84": [0.31, -1.47, 3.6], "F 100": [-0.88, -0.53, -0.23]}}, "run_times": ["r²SCAN relaxation in VASP (104 atoms): 497 s on 32 vCPUs (AMD EPYC).", "single point in VASP (r²SCAN), 7 runs (103 to 104 atoms): 70 to 708 s each on 32 vCPUs (AMD EPYC).", "single points of a free atom or molecule in VASP, in several spin states (r²SCAN) (1 atoms): 37 s on 16 vCPUs (AMD EPYC).", "a leg of a r²SCAN trajectory in VASP, 5 runs (104 atoms): 636 to 4,558 s each on 32 vCPUs (AMD EPYC, Intel Xeon).", "single points in VASP (r²SCAN, r²SCAN+rVV10, PBEsol, RPBE), 2 runs (103 to 104 atoms): 120 to 131 s each on 32 vCPUs (AMD EPYC).", "single points of a free atom or molecule in VASP, in several spin states (r²SCAN, r²SCAN+rVV10, PBEsol, RPBE) (1 atoms): 45 s on 16 vCPUs (AMD EPYC).", "r²SCAN single point in VASP, with Bader's charges by critic2 (104 atoms): 110 s on 32 vCPUs (AMD EPYC).", "single points in VASP (r²SCAN, HSE06), 2 runs (103 to 104 atoms): 410 to 435 s each on 32 vCPUs (AMD EPYC).", "single points of a free atom or molecule in VASP, in several spin states (r²SCAN, HSE06) (1 atoms): 55 s on 16 vCPUs (AMD EPYC)."]}